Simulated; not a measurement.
{"formula": "V2Te2O9", "space_group": "P2_1/c", "property": "point defect", "of": {"defect": "V on Te's site", "site": ["Te", "4e", 0.1377, 0.0205, 0.2881]}, "method": {"name": "HSE06 supercell at one k-point, with the atoms held where r²SCAN left them after a search in PBEsol, and corrected for its size", "program": "VASP 6.6.1, with our DFT code for the band gap and the permittivities, and pydefect 0.10.1 for the correction"}, "notes": ["Where V has a partly filled d or f shell, its levels are less sure, since its structures and spins come from semilocal functionals, and a hybrid too can misplace such a shell.", "Only the nearest neighbours are listed, so longer bonds may be left out.", "The remaining notes are on the crystal's structure and ground state.", "In our tests on thirteen oxides of pentavalent V, the gap in r²SCAN was from 13% narrower than the measured one to 30% wider, and more often wider."], "caution": "Some of these results are doubtful; see the notes after them.", "values": {"host_band_gap_eV": 3.23, "stable_charges": [1, 0, -1], "transition_levels": [{"charges": "+1/0", "above_valence_band_eV": 1.67, "below_conduction_band_eV": 1.57}, {"charges": "0/-1", "above_valence_band_eV": 2.04, "below_conduction_band_eV": 1.19}]}, "structure": {"cell": {"a": 7.23, "b": 9.583, "c": 10.112, "beta": 93.96}, "sites": [["V", "4e", -0.0012, 0.249, 0.0397], ["V", "4e", 0.2915, 0.537, 0.2645], ["Te", "4e", 0.1377, 0.0205, 0.2881], ["Te", "4e", 0.4565, 0.2207, 0.5623], ["O", "4e", 0.0727, 0.6378, 0.57], ["O", "4e", 0.0611, 0.6394, 0.3058], ["O", "4e", 0.0951, 0.0601, 0.6739], ["O", "4e", 0.1695, 0.1512, 0.4292], ["O", "4e", 0.1906, 0.6417, 0.9498], ["O", "4e", 0.2435, 0.1963, 0.125], ["O", "4e", 0.3472, 0.0422, 0.8983], ["O", "4e", 0.4081, 0.7024, 0.2802], ["O", "4e", 0.4452, 0.0418, 0.6433]], "relaxed_in": "r²SCAN", "starting_structure": "a measured one from the Crystallography Open Database"}, "ground_state": {"method": "r²SCAN", "program": "our DFT code", "energy_above_hull_meV_per_atom": 0, "magnetic_order": "none"}, "notes_on_the_results": {"notes": ["Charges from +1 to −1 were calculated, in a supercell of 104 atoms whose images lie 12.0 Å apart. There, at one mean-value k-point, away from Γ, VASP relaxed 14 defect structures with PBEsol, and then, with r²SCAN, the best at each charge that the defect held. A relaxation stops, often at its first step in the second functional, once it is predicted to gain under 4 meV more in the first or 8 meV in the second, and that gain is counted. One that runs out of steps may have up to 50 meV left. The size correction (after Kumagai and Oba) uses a static permittivity of 14 to 22 by axis. Of two sites it is on the one that is lowest at a charge of +1, by 0.22 eV in PBEsol. Its other charges were started only there, and on another site its levels may differ.", "VASP then ran HSE06 on three of the defect's structures and on the perfect cell, with the atoms held. Those are the states that were stable in r²SCAN or might become so, with any other spin that lay lowest in PBEsol but that neither of the two could hold, and the hybrid hasn't tested any other charge. The valence-band top is the perfect cell's highest level, moved by r²SCAN's step from its k-point to the true top, and the gap of 3.2 eV is HSE06's by our DFT code. These values leave out spin–orbit coupling, which hardly changes the ground state's gap.", "As the Fermi level rises through the gap, the defect's charge goes from +1 to 0, then −1. (+1/0) lies 1.67 eV above the valence-band top and 1.57 eV below the conduction-band bottom. (0/−1) lies 2.04 eV above the valence-band top and 1.19 eV below the conduction-band bottom.", "Counting from the valence-band top, the study from r²SCAN's energies, in the same gap, has (+1/0) at 1.99 eV; (0/−1) at 2.97 eV.", "At a charge of +1, it has 5 O at 1.68 to 1.98 Å, where Te had 4 O at 1.90 to 2.27 Å, and lies 0.4 Å off the site, and 2 O atoms have moved 1.2 Å towards the defect's site. At a charge of 0, with one unpaired electron and 81% of the atoms' spin on one V, it has 4 O at 1.71 to 1.91 Å, where Te had 4 O at 1.90 to 2.27 Å, and lies 0.4 Å off the site, and 2 O atoms have moved 0.8 Å towards the defect's site. At a charge of −1, with two unpaired electrons and 84% of the atoms' spin on two V, it has 4 O at 1.68 to 2.01 Å, where Te had 4 O at 1.90 to 2.27 Å, and lies 0.4 Å off the site, and 2 O atoms have moved 0.7 Å towards the defect's site.", "At a charge of +1, HSE06 leaves a force of 0.9 eV/Å, net of any in the perfect cell, on an atom, so that state might gain up to some tenths of an eV by relaxing.", "In r²SCAN another spin lay about as low at a charge of −1. The hybrid may not have been run with that spin, so such a charge may be more stable than it seems here.", "In the study in r²SCAN, the last electron at a charge of −1 is bound hardly more deeply, if at all, than one that traps itself in the perfect crystal, which gains 0.60 eV with its self-interaction avoided. So it may belong or pass to the host, and that charge may not be stable. In such a compound of V, HSE06's gap may be too wide as well as too narrow, and the levels' depths err with it."], "on_the_method": {"known_error": "This sort of defect wasn't checked systematically, but donors' levels deeper than 0.1 eV were 0.3 eV from measured ones on average, and anion vacancies' 0.5 eV."}}, "run_times": {"this_property": ["Our DFT code, r²SCAN single point (52 atoms, 16 k-points): 13 s on 16 vCPUs (AMD EPYC).", "Our DFT code, HSE06 single point with band energies (52 atoms, 16 k-points, bands at 3 k-points): 6.9 min on 32 vCPUs (AMD EPYC).", "Our DFT code, r²SCAN single point with band energies (52 atoms, 36 k-points, bands at 4 k-points): 22 s on 16 vCPUs (AMD EPYC).", "Our DFT code, r²SCAN DFPT Γ-point phonons, permittivity and Born charges with their ground state (52 atoms, 24 k-points, further k-points of its own for the field's response): 5.8 min on 16 vCPUs (AMD EPYC).", "pydefect, finite-size charge corrections, 15 runs: 2 to 4 s each on 4 vCPUs, summing to 32 s.", "Its runs, timed or not, include those on the perfect crystal, and the semilocal search for the defect's structures."]}}